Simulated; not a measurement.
{"formula": "GaSe", "space_group": "P6_3mc", "property": "refractive index and optical absorption", "method": {"name": "r²SCAN+rVV10 by independent particles, moved to HSE06's gap, without excitons, local fields, phonons or spin–orbit coupling", "program": "dft", "known_error": "In our tests on 54 crystals with direct gaps over 1.2 eV, it missed the refractive index measured below the gap by 3% on average, while Abbe numbers were about a quarter too high, and absorption near the edge was often only half the measured."}, "notes": ["Local fields would lower the index and the absorption most for light polarised perpendicular to its layers. In our tests on four layered semiconductors, that index less the one within the layers was 0.2 to 0.6 too high, so a large birefringence may be half the real one, and a small one many times too small or of the wrong sign.", "The onsets share the error of HSE06's gap. In our tests on 150 semiconductors to which it gave 1 to 4 eV, HSE06 missed the measured gap by 0.3 eV on average, and was up to about 1 eV too narrow in ionic ones.", "The remaining notes are on the crystal's structure and ground state.", "The gap in r²SCAN+rVV10 is typically 20 to 30% too narrow, by our tests."], "caution": "Some of these results are doubtful; see the notes after them.", "structure": {"cell": {"a": 3.755, "c": 32.187}, "sites": [["Ga", "2a", 0, 0, 0], ["Ga", "2a", 0, 0, 0.0755], ["Ga", "2b", "1/3", "2/3", 0.2496], ["Ga", "2b", "1/3", "2/3", 0.3252], ["Se", "2a", 0, 0, 0.2137], ["Se", "2a", 0, 0, 0.3611], ["Se", "2b", "1/3", "2/3", 0.464], ["Se", "2b", "1/3", "2/3", 0.6115]], "relaxed_in": "r²SCAN+rVV10", "starting_structure": "a measured one from the Crystallography Open Database"}, "values": {"refractive_index_at_long_wavelengths": 2.67, "electronic_permittivity": 7.14, "refractive_index_at_589_nm": 2.9, "refractive_index_at_589_nm_by_polarisation": {"across c": 2.89, "along c": 2.92}, "birefringence_at_long_wavelengths": 0.052, "birefringence_at_589_nm": 0.033, "abbe_number": null, "onset_of_direct_absorption_at_1_per_μm_eV": 2.12, "onset_above_band_gap_eV": 0.25, "onset_of_direct_absorption_at_10_per_μm_eV": 3.56, "direct_absorption_at_589_nm_per_μm": 0.98, "efficiency_of_an_ideal_solar_cell_0.5_μm_thick_by_direct_absorption_percent": 17.7}, "measured": ["Measured on GaSe (phase not stated): electronic permittivity 6.55.", "Measured on GaSe (phase not stated): electronic permittivity 7 (single crystal, optical dielectric constant).", "Measured on GaSe (phase not stated): electronic permittivity 7.443 (high frequency).", "Measured on GaSe (phase not stated): refractive index 2.75 (single crystal, at 1547 nm).", "Measured on GaSe (phase not stated): refractive index 2.85 (single crystal, at 3000 nm, in the basal plane).", "Measured on GaSe (phase not stated): refractive index 2.462 (at 3390 nm, along c).", "Measured on GaSe (phase not stated): refractive index 2.6 (mid-infrared).", "Measured on GaSe (phase not stated): refractive index 2.81 (single crystal, at 10600 nm, in the basal plane, 293 K).", "Measured on GaSe (phase not stated): refractive index 2.46 (single crystal, at 3000 nm, along c).", "Measured on GaSe (phase not stated): refractive index 2.8768 (at 1060 nm, in the basal plane).", "Measured on GaSe (phase not stated): size of the birefringence 0.373 (single crystal, negative (ne < no)).", "Measured on GaSe (phase not stated): size of the birefringence 0.376 (at 10600 nm)."], "ground_state": {"method": "r²SCAN+rVV10", "program": "dft", "energy_above_hull_meV_per_atom": 0, "magnetic_order": "none"}, "notes_on_the_results": {"notes": ["Every transition is moved up by 0.42 eV, which makes the least direct gap 1.87 eV, as in HSE06. That is also its band gap.", "The transition across r²SCAN+rVV10's least direct gap, at Γ, is allowed: its Kane energy 2|p|²/m is 3.0 eV, as a mean over polarisations (0.00 across c and 8.9 along c).", "Some polarisation reaches 1 per μm at 1.89 eV, and at 3.15 eV all of them do, a spread of 1.25 eV. By axis, it is first reached at 3.15 eV across c and 1.89 eV along c.", "Up to 9 eV, the mean ε₂, smoothed, has peaks of 19 at 5.3 eV and 9.8 at 7.5 eV.", "Light of 589 nm lies above the direct gap, so the index there is the real part of a complex one, which we haven't tested and which can change fast with the wavelength. The mean index rises by 0.1199 from 656 to 486 nm, for an Abbe number of 15.8, which doesn't count, since the crystal absorbs at or near those wavelengths.", "Sunlight (AM1.5G) offers 17.8 mA/cm² above the band gap of 1.87 eV, of which a film 500 nm thick on a mirror, with no reflection at its front, absorbs 12.4. With only the radiative loss of a perfect absorber with that gap, a film's efficiency would be 17.7%."]}, "run_times": {"this_property": ["HSE06 single point with band energies (16 atoms, 49 k-points, bands at 3 k-points): 1.9 min on 16 vCPUs (AMD EPYC).", "r²SCAN+rVV10 single point with independent-particle optics, 2 runs (16 atoms, 64 k-points): 22 s (1 k-point for the optics, 24 empty bands) and 6.3 min (72 empty bands) on 4 vCPUs (AMD EPYC).", "Together these used 58 vCPU-minutes."]}}